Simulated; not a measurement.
{"formula": "SrBi2Ta2O9", "space_group": "Aea2", "property": "elastic stiffness", "method": {"name": "r²SCAN, from the stresses under small strains with the atoms relaxed, at 0 K", "program": "dft", "known_error": "In our tests of r²SCAN on semiconductors and insulators without moments, the bulk modulus was typically 6% from the measured one (167 crystals), and the shear modulus 4%, mostly too high (57)."}, "notes": ["The values leave out spin–orbit coupling."], "caution": "Some of these results are doubtful; see the notes after them.", "values": {"bulk_modulus_GPa": null, "shear_modulus_GPa": null, "young_modulus_GPa": null, "poisson_ratio": null, "elastically_stable": null, "elastic_constants_GPa": null, "density_g_per_cm3": 8.61}, "measured": ["Measured on SrBi2Ta2O9 (orthorhombic layered perovskite, Cmc21): density 8.785 g/cm³ (theoretical density from lattice constants).", "Measured on SrBi2Ta2O9 (Cmc21): density 8.801 g/cm³ (from XRD lattice parameters)."], "structure": {"cell": {"a": 5.554, "b": 25.159, "c": 5.585}, "sites": [["Sr", "4a", 0, 0, 0], ["Bi", "8b", 0.0064, 0.2003, 0.1081], ["Ta", "8b", 0.0004, 0.0833, 0.5016], ["O", "4a", 0, 0, 0.4866], ["O", "8b", 0.0113, 0.158, 0.477], ["O", "8b", 0.2385, 0.424, 0.7305], ["O", "8b", 0.2406, 0.0744, 0.7507], ["O", "8b", 0.2455, 0.2501, 0.8035]], "relaxed_in": "r²SCAN", "starting_structure": "a calculated one from the Alexandria database"}, "ground_state": {"method": "r²SCAN", "program": "dft", "energy_above_hull_meV_per_atom": 5, "magnetic_order": "none"}, "notes_on_the_results": {"notes": ["A strain of about 1% moves atoms by up to 0.33 Å, too far for the stresses to be taken as linear in it, so there are no reliable elastic constants. The crystal is very soft along that motion, or unstable. Atoms of the site O4, counting that element's sites in the structure's order, move furthest, one of them roughly along [212], under the strain ε₁ = −1%, ε₄ = +1.5% (x along a and y in the plane of a and b).", "A linear fit to the stresses all the same gives, in GPa, C₁₁ = 211, C₁₂ = 36.2, C₁₃ = 26.1, C₂₂ = 116, C₂₃ = 19.2, C₃₃ = 166, C₄₄ = 63.5, C₅₅ = 90.7, C₆₆ = 46.1 (atoms relaxed under strains of about 1%, x along a and y in the plane of a and b). Hill's mean of those gives a bulk modulus of 70.6 GPa and a shear modulus of 65.1 GPa. These numbers may be far off, and don't count as results.", "The remaining notes are on the crystal's structure and ground state.", "The crystal lies 5 meV per atom above another structure of this formula, a measured one (COD 1525918) in space group Cmc2_1.", "Without spin–orbit coupling, a wide gap in r²SCAN of an oxide of Bi is typically within about 10% of the measured edge of absorption."]}, "run_times": {"this_property": ["r²SCAN relaxation in a fixed cell for the elastic constants, 6 runs (28 atoms, 60 k-points): from 68 s (8 steps) to 1.7 min (13 steps) on 16 vCPUs (AMD EPYC), summing to 8.3 min."]}}